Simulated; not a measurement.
{"formula": "Ca2AuZn4Si3", "space_group": "P-4m2", "property": "plasma frequency and Fermi velocity", "method": {"name": "r²SCAN", "program": "The DFT code and BoltzTraP2 26.3.1", "known_error": "In our tests on 28 metals, its plasma frequencies missed the measured ones by 13% in the median and were mostly too high, most of all in the magnets Fe and FeSn, at 1.7 and 2.6 times the measured."}, "notes": ["BoltzTraP2 interpolated the bands from 276 irreducible k-points. The sums over the Fermi surface are at 300 K, without spin–orbit coupling. The plasma frequency is Drude's, unscreened. All electrons are taken to have one mean free path λ, which isn't calculated. Correlations that make electrons heavier are left out."], "structure": {"cell": {"a": 4.103, "c": 10.743}, "sites": [["Ca", "2g", 0, 0.5, 0.2522], ["Au", "1a", 0, 0, 0], ["Zn", "1c", 0.5, 0.5, 0.5], ["Zn", "1d", 0, 0, 0.5], ["Zn", "2g", 0, 0.5, 0.857], ["Si", "1b", 0.5, 0.5, 0], ["Si", "2g", 0, 0.5, 0.6351]], "relaxed_in": "r²SCAN", "starting_structure": "a calculated one from the Alexandria database"}, "values": {"plasma_frequency_eV": 4.51, "rms_fermi_velocity_1e5_m_per_s": 7.8, "resistivity_times_mean_free_path_1e-16_ohm_m2": 20.8, "lowest_plasma_frequency_eV": 2.44, "highest_plasma_frequency_eV": 5.25, "resistivity_times_mean_free_path_along_best_axis_1e-16_ohm_m2": 15.9, "resistivity_times_mean_free_path_along_worst_axis_1e-16_ohm_m2": 52.9}, "ground_state": {"method": "r²SCAN", "program": "dft", "energy_above_hull_meV_per_atom": 66, "magnetic_order": "none"}, "notes_on_the_results": {"notes": ["The plasma frequency is 5.25 eV in the ab plane and 2.44 along c, with a root mean square of 4.51. On their own k-mesh, these sums have 0.23 states per eV and atom at the Fermi level.", "The resistivity times λ is 15.9 × 10⁻¹⁶ Ω m² in the ab plane and 52.9 along c, with a harmonic mean of 20.8."]}, "run_times": {"this_property": ["r²SCAN single point with band energies (10 atoms, 256 k-points, bands at 50 k-points): 26 s on 4 vCPUs (AMD EPYC).", "r²SCAN single point with band energies, 4 runs (10 atoms, 256 k-points): from 14 s (bands at 126 k-points) to 20 s (bands at 320 k-points) on 16 vCPUs, summing to 71 s.", "BoltzTraP2, band interpolation and Boltzmann transport, 3 runs (10 atoms, 4 bands): from 8 s (126 irreducible k-points) to 10 s (276 irreducible k-points) on 4 vCPUs (AMD EPYC), summing to 28 s.", "Together these used 23 vCPU-minutes."]}}